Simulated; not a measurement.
{"formula": "Mg2Mn3O8", "space_group": "P6_3mc", "property": "Bader charges", "method": {"name": "r²SCAN+U (U = 1.7 eV on Mn), with Bader's analysis of the density", "program": "our DFT code", "known_error": "In our tests on over 100 crystals, our DFT code's and VASP's mean charges of an element differed by 0.01 e in the median, and by about 0.3 e at most, in perchlorates, where our DFT code's match a calculation with all the electrons."}, "notes": ["Sites are numbered by element in the order of the structure's list, and are given only where an element's atoms differ by 0.05 e or more.", "A Bader charge is not an oxidation state: in a salt it's usually smaller, and in an alloy it also counts how the atoms share the space.", "Our own script averages the atoms' charges, and gives any maximum of the density on a bond between two like atoms of a non-metal or metalloid to those atoms.", "The remaining notes are on the crystal's structure and ground state.", "In our tests on oxides, the gap in r²SCAN with a U missed measured ones by 0.5 eV on average, and was about as often too wide as too narrow.", "r²SCAN+U can choose the wrong magnetic order, or give one to a crystal that really has none."], "values": {"mean_charges_e": {"Mg": 1.76, "Mn": 2.01, "O": -1.19}, "charges_of_unlike_sites_e": {"O1": -0.99, "O2": -1.22, "O3": -1.14, "O4": -1.3}, "mean_basin_volumes_Å3": {"Mg": 4.8, "Mn": 6.7, "O": 12.8}}, "structure": {"cell": {"a": 5.751, "c": 9.254}, "sites": [["Mg", "2b", "1/3", "2/3", 0], ["Mg", "2b", "1/3", "2/3", 0.3952], ["Mn", "6c", 0.1638, 0.8362, 0.675], ["O", "2a", 0, 0, 0.0694], ["O", "2b", "1/3", "2/3", 0.7836], ["O", "6c", 0.159, 0.841, 0.277], ["O", "6c", 0.4816, 0.5184, 0.5573]], "relaxed_in": "r²SCAN+U (U = 1.7 eV on Mn)", "starting_structure": "a calculated one from the Materials Project"}, "ground_state": {"method": "r²SCAN+U", "program": "our DFT code", "energy_above_hull_meV_per_atom": 21, "magnetic_order": "ferromagnetic"}, "notes_on_the_results": {"notes": ["The remaining notes are on the crystal's structure and ground state.", "The crystal lies 21 meV per atom above another structure of this formula, one built by analogy with a form of Ca₂Pt₃O₈, in space group R-3m."]}, "run_times": {"this_property": ["Our DFT code, r²SCAN+U single point with Bader charges (26 atoms, 196 k-points, spin-polarised): 33 s on 16 vCPUs (AMD EPYC)."]}}